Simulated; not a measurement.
{"formula": "Fe3Co", "space_group": "Fm-3m", "property": "dilute substitutional solute", "of": {"solute": "Al"}, "method": {"name": "r²SCAN supercell, relaxed in a fixed cell and corrected for its strain", "program": "dft", "known_error": "In pure non-magnetic metals, plain r²SCAN missed 22 measured heats of solution by 0.13 eV on average and up to 0.5, 32 changes of volume by 0.6 Å³ and up to 3.8, with transition metals' the worst, and 18 bindings with a vacancy by 0.07 eV and up to 0.2, and all three heats at saturation were 0.3 to 0.7 eV too high; no compound was checked; no magnet was checked in this functional."}, "notes": ["One atom of Al took the place of one of Co or Fe in a ferromagnetic supercell of 64 atoms that repeats every 9.8 Å, and the atoms were relaxed in the fixed cell. Each of three unlike sites was calculated.", "No site between the atoms was calculated. Each relaxation kept its starting symmetry, so a lower form with less would have been missed. Zero-point motion and the entropy of vibrations are left out.", "An element's sites are numbered in the order in which the structure lists them.", "The remaining notes are on the crystal's structure and ground state.", "r²SCAN puts the magnetic metals Cr, Fe and Co too low in energy beside many of their compounds, so one that has been made can seem unstable, most of all where that element is among its competing phases.", "r²SCAN can give a metal moments that are too large, or that the real one lacks, and can choose the wrong order."], "caution": "The crystal's structure or ground state is in some doubt; see the notes after the results.", "structure": {"cell": {"a": 5.676}, "sites": [["Fe", "4a", 0, 0, 0], ["Fe", "8c", 0.25, 0.25, 0.25], ["Co", "4b", 0.5, 0.5, 0.5]], "relaxed_in": "r²SCAN", "starting_structure": "an ordered model of a disordered alloy, made by putting other elements into a structure from the Materials Project or the Crystallography Open Database and relaxing it with the learned potential PET-OMat"}, "values": {"replaces": "Co", "heat_of_solution_from_its_element_eV": -0.69, "chemical_potential_of_the_replaced_atom_for_that_heat_from_its_element_eV": -0.46, "heat_of_solution_at_saturation_eV": 0.03, "change_of_volume_Å3_per_solute_atom": 2.1, "solute_moment_μB": -0.2}, "ground_state": {"method": "r²SCAN", "program": "dft", "energy_above_hull_meV_per_atom": 17, "magnetic_order": "ferromagnetic"}, "notes_on_the_results": {"notes": ["Its heat of solution on Co is −0.69 eV, counted from fcc Al (space group Fm-3m), so dissolving it gives off heat. That is for the growth of the host that favours the solute most, with a chemical potential, counted from the element at 0 K, of −0.46 eV for Co, in equilibrium with solid Fe₄Co from Alexandria. It would be −0.50 eV on Fe1 and −0.36 eV on Fe2, in the growth that favours each. At saturation the heat on Co is 0.03 eV, with chemical potentials, counted from the elements at 0 K, of −0.72 eV for Al and −0.46 eV for Co, in equilibrium with solid Fe₅Co₂ from Alexandria and solid Fe₅Al (structure by analogy). That heat depends on how stable solid Fe₅Co₂ and solid Fe₅Al really are, for which only a predicted structure was used. The higher that is, the less dissolves.", "Relaxing moves the nearest atoms: 14 Fe by 0.01 Å outwards on average. By the cell's stress and the host's bulk modulus, each atom of Al would swell the crystal by 2.1 Å³, or 18% of a mean atom's volume. The Al has a moment of 0.17 μB, against the host's. It changes the crystal's net moment by −3.03 μB.", "The remaining notes are on the crystal's structure and ground state.", "Another structure of this formula, one from the Materials Project in space group P4/mmm, lies 11 meV per atom below the crystal."]}, "run_times": {"this_property": ["Choice of a supercell: 3 s on 16 vCPUs (AMD EPYC).", "r²SCAN single point, 3 runs (4 atoms, 3,456 k-points, spin-polarised): 10 to 12 s each on 4 vCPUs, summing to 33 s.", "r²SCAN single point, 3 runs (64 atoms, 6×6×6 k-mesh, spin-polarised): 92 s to 3.2 min each on 16 vCPUs (AMD EPYC), summing to 6.9 min.", "r²SCAN relaxation in a fixed cell, 6 runs (64 atoms, 3×3×3 k-mesh, spin-polarised): from 33 s (3 steps) to 70 s (4 steps) on 16 vCPUs (AMD EPYC), summing to 4.7 min.", "Together these used 3.1 vCPU-hours.", "Its runs, timed or not, include those on the perfect crystal, but not any shared ones behind its elements' energies and its competing phases."]}}